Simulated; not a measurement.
{"formula": "Co4Si", "space_group": "I4/m", "property": "band gap", "method": {"name": "HSE06, without phonons or spin–orbit coupling", "program": "dft", "known_error": "In our tests HSE06 closed several narrow gaps, of up to 0.3 eV, and an optical one of 0.75 eV. A zero can also be false where the real crystal has a lower symmetry."}, "notes": ["The remaining notes are on the crystal's structure and ground state.", "r²SCAN puts the magnetic metals Cr, Fe and Co too low in energy beside many of their compounds, so one that has been made can seem unstable, most of all where that element is among its competing phases.", "r²SCAN can give a metal moments that are too large, or that the real one lacks, and can choose the wrong order."], "caution": "The crystal's structure or ground state is in some doubt; see the notes after the results.", "values": {"band_gap_eV": 0.0}, "structure": {"cell": {"a": 5.488, "c": 3.594}, "sites": [["Co", "8h", 0.1972, 0.3969, 0], ["Si", "2a", 0, 0, 0]], "relaxed_in": "r²SCAN", "starting_structure": "a calculated one from the Alexandria database"}, "ground_state": {"method": "r²SCAN", "program": "dft", "energy_above_hull_meV_per_atom": 84, "band_gap_eV": 0.0, "magnetic_order": "ferromagnetic"}, "notes_on_the_results": {"notes": ["Neither spin has a gap at the Fermi level in HSE06.", "The remaining notes are on the crystal's structure and ground state.", "Another structure of this formula, one from Alexandria in space group P-1, lies 11 meV per atom below the crystal."]}, "run_times": {"this_property": ["HSE06 single point with band energies (5 atoms, 360 k-points, bands at 9 k-points, spin-polarised): 5.7 min on 16 vCPUs (AMD EPYC).", "HSE06 single point (5 atoms, 360 k-points, spin-polarised): 2.1 min on 16 vCPUs (AMD EPYC).", "Together these used 2.1 vCPU-hours."]}}